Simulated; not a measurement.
{"formula": "V4Co2Si5", "space_group": "Ibam", "property": "Bader charges", "method": {"name": "r²SCAN, with Bader's analysis of the density", "program": "our DFT code", "known_error": "In our tests on over 100 crystals, our DFT code's and VASP's mean charges of an element differed by 0.01 e in the median, and by about 0.3 e at most, in perchlorates, where our DFT code's match a calculation with all the electrons."}, "notes": ["Sites are numbered by element in the order of the structure's list, and are given only where an element's atoms differ by 0.05 e or more.", "A Bader charge is not an oxidation state: in a salt it's usually smaller, and in an alloy it also counts how the atoms share the space.", "Our own script averages the atoms' charges, and gives any maximum of the density on a bond between two like atoms of a non-metal or metalloid to those atoms.", "Electrons between the atoms, as in an electride, count as an atom's unless the density has a maximum there.", "The remaining notes are on the crystal's structure and ground state.", "r²SCAN puts the magnetic metals Cr, Fe and Co too low in energy beside many of their compounds, so one that has been made can seem unstable, most of all where that element is among its competing phases.", "r²SCAN can give a metal moments that are too large, or that the real one lacks, and can choose the wrong order."], "structure": {"cell": {"a": 7.451, "b": 15.077, "c": 4.747}, "sites": [["V", "8j", 0.1081, 0.1398, 0], ["V", "8j", 0.2458, 0.4378, 0], ["Co", "8g", 0, 0.3033, 0.25], ["Si", "4a", 0, 0, 0.25], ["Si", "8j", 0.0806, 0.5717, 0], ["Si", "8j", 0.2069, 0.7822, 0]], "relaxed_in": "r²SCAN", "starting_structure": "a calculated one from the Alexandria database"}, "values": {"mean_charges_e": {"V": 0.88, "Co": -0.45, "Si": -0.53}, "charges_of_unlike_sites_e": {"V1": 0.96, "V2": 0.81, "Si1": -1.1, "Si2": -0.38, "Si3": -0.38}, "mean_basin_volumes_Å3": {"V": 10.1, "Co": 11.4, "Si": 14.0}}, "ground_state": {"method": "r²SCAN", "program": "our DFT code", "energy_above_hull_meV_per_atom": 66, "magnetic_order": "antiferromagnetic"}, "run_times": {"this_property": ["Our DFT code, r²SCAN single point with Bader charges (44 atoms, 216 k-points, spin-polarised): 2.0 min on 16 vCPUs (AMD EPYC)."]}}